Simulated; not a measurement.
{"formula": "BaIrIn2", "space_group": "Cmcm", "property": "plasma frequency and Fermi velocity", "method": {"name": "r²SCAN", "program": "The DFT code and BoltzTraP2 26.3.1", "known_error": "In our tests on 28 metals, its plasma frequencies missed the measured ones by 13% in the median and were mostly too high, most of all in the magnets Fe and FeSn, at 1.7 and 2.6 times the measured."}, "notes": ["BoltzTraP2 interpolated the bands from 1145 irreducible k-points. The sums over the Fermi surface are at 300 K, without spin–orbit coupling. The plasma frequency is Drude's, unscreened. All electrons are taken to have one mean free path λ, which isn't calculated. Correlations that make electrons heavier are left out."], "structure": {"cell": {"a": 4.48, "b": 11.663, "c": 8.067}, "sites": [["Ba", "4c", 0, 0.0513, 0.25], ["Ir", "4c", 0, 0.7824, 0.25], ["In", "8f", 0, 0.3322, 0.0558]], "relaxed_in": "r²SCAN", "starting_structure": "a measured one from the Crystallography Open Database"}, "values": {"plasma_frequency_eV": 3.59, "rms_fermi_velocity_1e5_m_per_s": 5.33, "resistivity_times_mean_free_path_1e-16_ohm_m2": 21.7, "lowest_plasma_frequency_eV": 2.55, "highest_plasma_frequency_eV": 4.19, "resistivity_times_mean_free_path_along_best_axis_1e-16_ohm_m2": 16.8, "resistivity_times_mean_free_path_along_worst_axis_1e-16_ohm_m2": 36.2}, "ground_state": {"method": "r²SCAN", "program": "dft", "energy_above_hull_meV_per_atom": 0, "magnetic_order": "none"}, "notes_on_the_results": {"notes": ["The plasma frequency is 4.19 eV along a, 3.83 along c and 2.55 along b, with a root mean square of 3.59.", "The resistivity times λ is 16.8 × 10⁻¹⁶ Ω m² along a, 19.6 along c and 36.2 along b, with a harmonic mean of 21.7."]}, "run_times": {"this_property": ["r²SCAN single point with band energies (8 atoms, 240 k-points, bands at 83 k-points): 32 s on 4 vCPUs (Intel Xeon).", "r²SCAN single point with band energies, 6 runs (8 atoms, 240 k-points): from 12 s (bands at 320 k-points) to 38 s (bands at 1,145 k-points) on 16 vCPUs, summing to 2.0 min.", "BoltzTraP2, band interpolation and Boltzmann transport, 4 runs (8 atoms, 6 bands): from 5 s (83 irreducible k-points) to 11 s (1,145 irreducible k-points) on 4 vCPUs (AMD EPYC), summing to 26 s.", "Together these used 36 vCPU-minutes."]}}